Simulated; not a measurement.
{"material": "amorphous SiO₂/largely crystalline HfO₂ with an oxide layer of 50% Cs and 50% Gd", "family": "dipole layers between amorphous silica and largely crystalline hafnia", "design": {"dopant": "Gd", "codopant": "Cs", "share": 50}, "added_cations_1e14_per_cm2": {"Cs": 3.63, "Gd": 3.63}, "method": "Learned potentials made this structure. NEP89 quenched the two films, and PET-MAD relaxed them, and then, with every mass set to 25 u, melted the middle of the stack at 5000 K, held it at 3200 K for 4.5 ps, cooled it to 1400 K in 9 ps and then to 100 K, and relaxed it. r²SCAN in VASP at 420 eV (PAW, Γ point, dipole correction) then relaxed it for up to 12 steps, towards 0.12 eV/Å. Atoms tagged 0 stayed where the potentials put them, and those tagged 2 moved as one body. A threshold shift is the vacuum step of a blank, which is the same stack with a layer of HfO₂, less this stack's. The learned potential is poor for open 4f shells, so it melted Y in place of Gd, and only the DFT relaxation tells the two apart. There Gd is trivalent, with its 4f electrons held in the core, so their levels are left out of the gap. Our DFT code has no PAW file of Eu, Gd or Yb with 4f in the core, so VASP calculated these cells. The undoped ones are our DFT code's.", "check_against_measurements": "This method missed its check: for six elements, differences between mean shifts were 0.32 V off, where 0.25 was allowed and predicting no change gives 0.44. That supports a large change's direction, and not its size. The other quantities are unchecked. No measured shift was compared for Cs. Measured with Gd alone, in other stacks: about −0.35 V from a cap of unknown dose, though +0.11 V without the gate's silicon overlayer (Caraveo-Frescas et al., Applied Physics Letters, 2012).", "limits": "There is no silicon channel, gate metal or fixed charge, and the layer was put at the interface by hand. The potentials have no explicit long-range electrostatics. PET-MAD's energies favour large dipoles more than r²SCAN's do, so it probably exaggerates differences between layers. The slab's free faces can set its gap. The melt's height is fixed by an assumed volume for each oxide, which the added thickness mostly repeats.", "note": "This is one small glass. Its step scatters from glass to glass by 0.6 to 1.2 V, depending on the layer, so only the mean of many is a prediction. A state's shares are of its weight inside VASP's PAW spheres, and another division would give other shares.", "zero_of_the_shifts": "The blank only adds HfO₂ to HfO₂, which should shift nothing, yet its vacuum step lies 0.26 ± 0.05 V from that of the stack with no layer, for an unknown cause. So the zero of these shifts is unsure by about that much, and those from the blank were mostly more negative than the measured ones.", "threshold_shift_of_all_cells_V": {"mean": -1.103, "standard_error": 0.09, "cells": 126, "mean_from_the_stack_with_no_layer": -0.842}, "r2SCAN": {"vacuum_step_hafnia_less_silica_eV": -0.093, "slab_gap_eV": 3.565, "highest_filled_state_shares": {"O": 0.9, "Si": 0.0, "Hf": 0.06, "Cs": 0.0, "Gd": 0.03}, "lowest_empty_state_shares": {"O": 0.5, "Si": 0.3, "Hf": 0.02, "Cs": 0.07, "Gd": 0.11}, "threshold_shift_V": -1.525, "largest_force_left_eV_per_angstrom": 0.268, "dopants": {"Cs": {"effective_coordination_number": 4.55, "oxygen_bond_angstrom": 3.02, "share_of_its_oxygens_on_Si": 0.29, "share_of_its_oxygens_on_Hf": 0.76}, "Gd": {"effective_coordination_number": 5.36, "oxygen_bond_angstrom": 2.271, "share_of_its_oxygens_on_Si": 0.35, "share_of_its_oxygens_on_Hf": 0.65}}, "Si_O_Si_bridges": 45, "oxygens_on_one_Si": 6, "O_O_bonds": 0}, "structure_from_the_learned_potentials": {"cell_angstrom": [10.5, 10.5, 30.0], "elements": "O O O O Si O Si O O O O O Si O O Si Si Si O Si Si O O O Si O Si O O Si O O O Si O O O O O Si Si O O Si O O O O O Si Si O O O O O O Si Si O Si O O O Si Si O O Si O O Si O O Hf Hf O O O O O O O O O Hf Hf O Hf O Hf Hf Hf Hf O O Hf O Hf O O O O O O O O Hf Hf O Hf Hf Hf O O O Hf O O O O O O Hf O Hf O O O O O O Hf Hf O O O Hf O O O O Hf Hf O Cs Cs O Cs O Gd O O O Gd Gd Gd O Cs O", "tags": "1011000011011110101110010000111011011111000100010111010000001110010100101121121211222112121112222122121112122222112222212112111112122121111222121111111111111111", "positions_angstrom": [[4.007, 7.783, 10.788], [8.443, 6.073, 7.921], [6.542, 5.809, 12.691], [5.187, 9.97, 11.97], [9.724, 2.888, 8.403], [2.887, 0.908, 8.107], [4.263, 3.494, 7.075], [10.034, 6.24, 5.911], [0.768, 8.89, 10.294], [1.616, 1.315, 12.718], [4.219, 4.968, 6.408], [10.267, 6.584, 10.151], [3.351, 1.861, 9.389], [5.436, 5.558, 10.273], [1.419, 6.72, 12.037], [7.697, 0.242, 5.932], [1.007, 2.35, 11.635], [8.454, 5.959, 6.288], [7.179, 1.209, 11.416], [2.16, 5.232, 11.877], [6.263, 7.022, 13.812], [3.634, 6.554, 8.27], [2.22, 6.694, 6.105], [9.824, 2.226, 11.78], [1.938, 1.7, 7.021], [7.77, 4.581, 5.698], [6.352, 8.117, 6.192], [4.83, 7.526, 6.048], [7.958, 5.911, 10.372], [5.888, 0.387, 10.815], [7.424, 3.684, 11.312], [3.028, 2.708, 6.319], [8.903, 8.86, 9.133], [9.178, 5.74, 9.334], [8.655, 2.882, 7.215], [8.881, 2.053, 9.525], [4.771, 7.722, 13.34], [3.062, 5.228, 13.196], [2.006, 2.087, 10.335], [8.33, 2.324, 11.029], [7.491, 9.409, 8.575], [9.236, 10.458, 5.489], [0.541, 7.594, 8.006], [1.947, 0.062, 13.73], [6.641, 9.567, 5.46], [3.904, 3.24, 8.667], [10.012, 4.357, 9.037], [6.507, 9.862, 9.759], [6.643, 8.289, 7.775], [4.037, 6.35, 9.882], [6.776, 5.223, 11.184], [2.787, 9.276, 12.881], [7.672, 0.173, 7.566], [0.559, 9.991, 14.355], [0.144, 10.117, 7.774], [0.609, 8.67, 5.605], [5.844, 3.1, 6.904], [0.024, 8.908, 8.854], [0.727, 7.261, 6.406], [7.322, 1.73, 5.38], [0.242, 7.636, 11.287], [1.176, 3.937, 11.959], [2.886, 5.349, 10.443], [1.306, 0.767, 5.848], [0.179, 10.134, 6.143], [4.197, 8.71, 12.145], [0.671, 2.4, 7.821], [9.815, 8.159, 12.427], [3.73, 6.478, 6.672], [7.495, 7.1, 5.646], [4.641, 1.262, 10.205], [7.357, 3.101, 6.287], [5.068, 1.844, 20.997], [2.407, 3.574, 18.874], [7.487, 7.076, 24.192], [1.13, 3.606, 20.477], [7.568, 5.102, 20.257], [8.635, 1.826, 24.62], [2.596, 0.965, 17.859], [8.961, 3.578, 22.807], [10.313, 8.826, 20.984], [8.11, 8.378, 16.759], [3.385, 5.323, 24.617], [0.987, 3.574, 22.614], [0.948, 8.826, 24.572], [1.231, 10.426, 20.605], [9.267, 1.568, 19.111], [8.636, 8.824, 24.62], [6.272, 3.59, 20.472], [6.236, 3.578, 22.607], [1.048, 6.808, 17.044], [3.677, 1.926, 19.178], [1.26, 7.164, 20.494], [7.487, 3.576, 24.193], [3.391, 8.83, 24.616], [6.195, 8.828, 24.561], [4.827, 8.828, 23.086], [7.895, 7.388, 19.142], [10.079, 8.827, 23.098], [3.39, 1.827, 24.616], [10.356, 7.166, 18.93], [3.706, 3.576, 22.799], [7.507, 2.08, 20.029], [0.433, 6.852, 14.969], [2.322, 1.709, 20.649], [3.711, 7.077, 22.807], [6.029, 6.409, 15.315], [4.826, 1.828, 23.086], [7.49, 0.075, 24.193], [0.946, 1.828, 24.574], [10.078, 1.827, 23.099], [2.24, 3.575, 24.196], [6.327, 0.222, 20.333], [0.129, 10.46, 18.889], [8.959, 7.08, 22.801], [6.19, 5.327, 24.564], [2.24, 7.076, 24.197], [6.237, 7.075, 22.605], [0.989, 7.079, 22.613], [5.195, 0.528, 18.797], [3.71, 0.079, 22.8], [5.082, 5.383, 20.95], [10.287, 5.376, 20.887], [2.245, 0.076, 24.198], [0.226, 8.774, 16.893], [6.402, 6.935, 20.427], [7.406, 8.107, 13.902], [10.291, 1.69, 20.954], [8.003, 10.259, 19.213], [0.942, 5.331, 24.565], [9.992, 3.468, 19.178], [8.633, 5.329, 24.616], [4.824, 5.326, 23.088], [6.886, 6.788, 17.147], [6.194, 1.829, 24.56], [2.303, 6.944, 18.692], [2.268, 5.345, 20.798], [9.262, 5.366, 18.99], [5.675, 8.813, 20.778], [8.963, 0.076, 22.807], [0.989, 0.075, 22.617], [6.238, 0.076, 22.607], [9.259, 8.825, 18.464], [10.074, 5.33, 23.092], [5.457, 6.71, 18.584], [6.76, 0.576, 16.157], [3.572, 3.547, 15.547], [7.888, 5.21, 17.423], [9.338, 4.079, 15.041], [0.058, 5.198, 17.352], [3.672, 5.342, 19.142], [2.816, 6.47, 16.133], [2.402, 8.87, 20.533], [9.51, 1.458, 17.096], [2.452, 7.064, 14.171], [9.51, 8.394, 14.554], [0.916, 0.384, 16.664], [5.058, 3.508, 18.872], [3.921, 8.958, 17.504], [2.748, 0.562, 15.014]]}, "structure_after_r2SCAN": {"cell_angstrom": [10.5, 10.5, 30.0], "elements": "O O O O Si O Si O O O O O Si O O Si Si Si O Si Si O O O Si O Si O O Si O O O Si O O O O O Si Si O O Si O O O O O Si Si O O O O O O Si Si O Si O O O Si Si O O Si O O Si O O Hf Hf O O O O O O O O O Hf Hf O Hf O Hf Hf Hf Hf O O Hf O Hf O O O O O O O O Hf Hf O Hf Hf Hf O O O Hf O O O O O O Hf O Hf O O O O O O Hf Hf O O O Hf O O O O Hf Hf O Cs Cs O Cs O Gd O O O Gd Gd Gd O Cs O", "tags": "1011000011011110101110010000111011011111000100010111010000001110010100101121121211222112121112222122121112122222112222212112111112122121111222121111111111111111", "positions_angstrom": [[3.997, 7.759, 10.718], [8.443, 6.073, 7.921], [6.509, 5.742, 12.612], [5.16, 9.949, 11.932], [9.724, 2.888, 8.403], [2.887, 0.908, 8.107], [4.263, 3.494, 7.075], [10.034, 6.24, 5.911], [0.792, 8.873, 10.281], [1.613, 1.305, 12.738], [4.219, 4.968, 6.408], [10.318, 6.556, 10.126], [3.354, 1.856, 9.39], [5.449, 5.532, 10.19], [1.509, 6.664, 11.996], [7.697, 0.242, 5.932], [0.996, 2.301, 11.625], [8.454, 5.959, 6.288], [7.169, 1.194, 11.41], [2.163, 5.152, 11.766], [6.232, 6.974, 13.694], [3.634, 6.554, 8.27], [2.22, 6.694, 6.105], [9.811, 2.158, 11.768], [1.938, 1.7, 7.021], [7.77, 4.581, 5.698], [6.352, 8.117, 6.192], [4.83, 7.526, 6.048], [7.98, 5.922, 10.366], [5.878, 0.375, 10.807], [7.423, 3.656, 11.214], [3.028, 2.708, 6.319], [8.902, 8.856, 9.129], [9.196, 5.746, 9.33], [8.655, 2.882, 7.215], [8.898, 2.02, 9.506], [4.752, 7.684, 13.228], [3.158, 5.011, 13.013], [2.013, 2.032, 10.335], [8.33, 2.291, 11.002], [7.491, 9.409, 8.575], [9.236, 10.458, 5.489], [0.541, 7.594, 8.006], [1.93, -0.023, 13.681], [6.641, 9.567, 5.46], [3.904, 3.24, 8.667], [10.012, 4.357, 9.037], [6.501, 9.866, 9.744], [6.643, 8.289, 7.775], [4.041, 6.323, 9.85], [6.777, 5.197, 11.11], [2.758, 9.259, 12.782], [7.672, 0.173, 7.566], [0.526, 9.919, 14.261], [0.144, 10.117, 7.774], [0.609, 8.67, 5.605], [5.844, 3.1, 6.904], [0.024, 8.908, 8.854], [0.727, 7.261, 6.406], [7.322, 1.73, 5.38], [0.316, 7.587, 11.27], [1.119, 3.908, 11.849], [2.887, 5.291, 10.339], [1.306, 0.767, 5.848], [0.179, 10.134, 6.143], [4.153, 8.691, 12.072], [0.671, 2.4, 7.821], [9.833, 8.062, 12.373], [3.73, 6.478, 6.672], [7.495, 7.1, 5.646], [4.651, 1.271, 10.194], [7.357, 3.101, 6.287], [4.953, 1.45, 20.596], [2.295, 3.018, 18.416], [7.414, 6.688, 23.778], [1.047, 3.206, 20.091], [7.441, 4.696, 19.823], [8.561, 1.438, 24.206], [2.347, 0.12, 18.255], [8.888, 3.19, 22.393], [10.197, 8.42, 20.492], [8.157, 8.041, 16.551], [3.311, 4.935, 24.204], [0.914, 3.186, 22.2], [0.875, 8.438, 24.159], [1.278, 10.136, 20.155], [9.107, 1.212, 18.84], [8.563, 8.436, 24.206], [6.142, 3.229, 20.087], [6.162, 3.19, 22.194], [0.975, 6.426, 16.814], [3.604, 1.517, 18.963], [1.208, 6.818, 20.139], [7.414, 3.188, 23.78], [3.317, 8.442, 24.203], [6.121, 8.44, 24.148], [4.753, 8.44, 22.673], [7.812, 7.015, 18.88], [10.005, 8.439, 22.684], [3.316, 1.439, 24.202], [10.288, 6.703, 18.588], [3.633, 3.188, 22.385], [7.368, 1.692, 19.717], [0.582, 6.671, 14.778], [2.288, 1.464, 20.481], [3.637, 6.689, 22.393], [5.86, 6.335, 15.144], [4.753, 1.44, 22.673], [7.417, -0.313, 23.78], [0.872, 1.44, 24.161], [10.004, 1.439, 22.685], [2.166, 3.187, 23.783], [6.214, -0.182, 19.957], [-0.08, 10.144, 18.627], [8.886, 6.692, 22.388], [6.116, 4.939, 24.15], [2.166, 6.688, 23.784], [6.163, 6.687, 22.192], [0.916, 6.691, 22.199], [5.116, 0.174, 18.396], [3.636, -0.309, 22.386], [4.958, 4.983, 20.527], [10.183, 4.976, 20.535], [2.171, -0.312, 23.785], [0.227, 8.461, 16.716], [6.263, 6.541, 20.071], [7.376, 8.049, 13.786], [10.244, 1.323, 20.568], [7.873, 9.868, 18.902], [0.869, 4.943, 24.152], [9.872, 3.08, 18.839], [8.559, 4.941, 24.203], [4.75, 4.938, 22.675], [6.884, 6.522, 16.928], [6.12, 1.441, 24.147], [2.264, 6.746, 18.367], [2.156, 4.928, 20.25], [9.174, 4.958, 18.676], [5.538, 8.425, 20.394], [8.889, -0.312, 22.394], [0.915, -0.313, 22.204], [6.164, -0.312, 22.193], [9.26, 8.452, 18.36], [10.0, 4.942, 22.679], [5.37, 6.371, 18.228], [6.796, 0.204, 15.869], [4.058, 3.193, 15.133], [7.86, 4.91, 17.026], [9.412, 3.616, 14.843], [0.035, 4.79, 17.055], [3.542, 4.942, 18.545], [2.797, 5.75, 16.068], [2.298, 8.485, 20.357], [9.398, 1.15, 16.82], [2.692, 6.74, 14.198], [9.541, 8.221, 14.526], [0.856, 0.111, 16.583], [4.963, 3.086, 18.476], [3.92, 8.616, 17.077], [2.755, 0.414, 14.985]]}, "run_times": ["melt and quench of 2 cells with the learned potential PET-MAD, 64 runs (160 atoms): 2,176 to 5,678 s each on 4 vCPUs (AMD EPYC, Intel Xeon).", "r²SCAN relaxation in VASP, 126 runs (160 atoms): 1,190 to 7,216 s each on 16 vCPUs (AMD EPYC, Intel Xeon).", "HSE06 single point in VASP, 4 runs (160 atoms): 1,273 to 1,780 s each on 16 vCPUs (AMD EPYC, Intel Xeon)."]}